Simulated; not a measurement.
{"formula": "BiSb3O9", "space_group": "P2_1/m", "property": "spin–orbit splittings at the band edges", "method": {"name": "r²SCAN with spin–orbit coupling", "program": "dft", "known_error": "In our tests on 11 semiconductors with no atom heavier than tellurium, r²SCAN's split-off energies were typically 5% under the measured ones (in Carrier and Wei, arXiv:cond-mat/0403409), while its gaps are usually too narrow, and its spin splittings have had only one test against measurement (Sakano et al., arXiv:1205.3005)."}, "notes": ["The bands, and so the gap, were made self-consistent with spin–orbit coupling, with no atom moved.", "The crystal has an inversion, which with time reversal keeps every level twofold, so no band's spins are split.", "Coordinates of k are in the reciprocal axes of the conventional cell."], "values": {"r²SCAN_gap_without_the_coupling_eV": 2.72, "r²SCAN_gap_with_the_coupling_eV": 2.67, "valence_top_at": "zone-boundary point k = (0, 0, 0.5)", "conduction_bottom_at": "near k = (0.12, 0, 0.17)", "valence_spin_splitting_meV": 0, "valence_spin_splitting_coefficient_α_eV_Å": 0, "conduction_spin_splitting_meV": 0, "conduction_spin_splitting_coefficient_α_eV_Å": 0}, "structure": {"cell": {"a": 5.456, "b": 7.516, "c": 8.077, "beta": 93.85}, "sites": [["Bi", "2e", 0.0461, 0.25, 0.4316], ["Sb", "2a", 0, 0, 0], ["Sb", "4f", 0.4704, 0.0052, 0.6993], ["O", "2e", 0.1052, 0.25, 0.9909], ["O", "2e", 0.3519, 0.25, 0.6628], ["O", "2e", 0.4204, 0.25, 0.3072], ["O", "4f", 0.1514, 0.5555, 0.7826], ["O", "4f", 0.272, 0.5352, 0.4717], ["O", "4f", 0.3161, 0.5615, 0.1155]], "relaxed_in": "r²SCAN", "starting_structure": "a calculated one from the Alexandria database"}, "ground_state": {"method": "r²SCAN", "program": "dft", "energy_above_hull_meV_per_atom": 2, "magnetic_order": "none"}, "notes_on_the_results": {"notes": ["Without the coupling, neither edge is a threefold level that lies clear of the other bands, so no split-off energy is given.", "The remaining notes are on the crystal's structure and ground state.", "Without spin–orbit coupling, a wide gap in r²SCAN of an oxide of Bi is typically within about 10% of the measured edge of absorption."]}, "run_times": {"this_property": ["r²SCAN+SOC single point with band energies (26 atoms, 24 k-points, with a search for the band edges over many further k-points): 46 s on 16 vCPUs (Intel Xeon)."]}}